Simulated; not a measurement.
{"formula": "Sb3AsS6", "space_group": "Pmc2_1", "property": "surface energy and band edges", "of": {"face": "(0 1 0)", "termination": "S, with As at 1.27 Å, S at 2.61 Å, S at 3.34 Å and Sb at 4.42 Å beneath it as cut"}, "method": {"name": "r²SCAN+rVV10 on a slab, with HSE06 for the band edges that are marked so", "program": "dft", "known_error": "In our tests on ten faces, ionisation energies were on average 0.4 eV off in HSE06 and 0.8 in r²SCAN, and up to 1.1 and 1.7 too low (MgO), and seven faces' affinities 0.3 and 0.4 eV off on average, and up to 0.9 and 1.2; the surface energy is untested."}, "notes": ["The band edges are the crystal's own, and leave out the face's states in the gap.", "Layers, chains or molecules can stay where the learned potential left them, with forces under the limit, so the outer atoms' moves are unsure.", "The cut isn't flat, but goes round some atoms.", "The cut breaks only long contacts, 4.6 Sb–S (3.13 Å) per nm², for the two new faces together.", "The slab is bare and stoichiometric. A learned potential (PET-OMat) chose its cut and starting positions, from which r²SCAN+rVV10 relaxed it, with its middle held. A reconstruction may have been missed.", "The values leave out spin–orbit coupling.", "The remaining notes are on the crystal's structure and ground state.", "Without spin–orbit coupling, a narrow gap in r²SCAN+rVV10 of a compound of Sb, Te, Hg or Tl can be too wide as well as too narrow."], "values": {"surface_energy_J_per_m2": 0.37, "ionisation_energy_eV": 6.46, "electron_affinity_eV": 5.43, "ionisation_energy_hse06_eV": 6.71, "electron_affinity_hse06_eV": 5.27, "gap_at_face_eV": 0.84, "filled_surface_states_above_valence_top_eV": 0.19, "tensile_surface_stress_averaged_over_directions_N_per_m": 0.6, "outer_atoms_move_out_from_slab_middle_A": {"S": 0.17}}, "structure": {"cell": {"a": 3.766, "b": 11.061, "c": 11.528}, "sites": [["Sb", "2a", 0, 0.0827, 0], ["Sb", "2a", 0, 0.2861, 0.3198], ["Sb", "2b", 0.5, 0.2232, 0.6129], ["As", "2b", 0.5, 0.4296, 0.9162], ["S", "2a", 0, 0.0628, 0.6706], ["S", "2a", 0, 0.3148, 0.8452], ["S", "2a", 0, 0.3834, 0.512], ["S", "2b", 0.5, 0.1324, 0.4167], ["S", "2b", 0.5, 0.1965, 0.0947], ["S", "2b", 0.5, 0.4495, 0.257]], "relaxed_in": "r²SCAN+rVV10", "starting_structure": "a calculated one from the Materials Project", "slab": {"atoms": 40, "thickness_A": 22.1, "surface_cell": {"a": 3.77, "b": 11.53, "gamma": 90.0}}}, "ground_state": {"method": "r²SCAN+rVV10", "program": "dft", "energy_above_hull_meV_per_atom": 20, "magnetic_order": "none"}, "notes_on_the_results": {"notes": ["Another cut of this face gives 0.36 J/m²."]}, "run_times": {"this_property": ["The learned potential PET-OMat, first guess at the structure, which DFT may not use (20 atoms): 8 s on 4 vCPUs (Intel Xeon).", "The learned potential PET-OMat, screening and relaxations of candidate slabs, 6 runs: from 39 s (at most 128 atoms, 1 face) to 7.2 min (at most 128 atoms, 13 faces) on 16 vCPUs (AMD EPYC), summing to 20 min.", "r²SCAN+rVV10 single point, 9 runs: from 24 s (20 atoms, 96 k-points) to 2.4 min (100 atoms, 6 k-points, cell with vacuum) on 16 vCPUs (AMD EPYC), summing to 9.3 min.", "r²SCAN+rVV10 single point, 9 runs (20 atoms): from 23 s (36 k-points) to 47 s (12 k-points, cell with vacuum) on 4 vCPUs (AMD EPYC), summing to 4.9 min.", "r²SCAN+rVV10 relaxation in a fixed cell (20 atoms, 10 k-points, cell with vacuum, 11 steps): 59 s on 4 vCPUs (AMD EPYC 9R45).", "r²SCAN+rVV10 relaxation in a fixed cell, 3 runs (10 k-points, cell with vacuum): from 22 s (20 atoms, 5 steps) to 47 s (40 atoms, 9 steps) on 16 vCPUs (AMD EPYC), summing to 1.9 min.", "r²SCAN+rVV10 single point with band energies, 2 runs (40 atoms, bands at 21 k-points, cell with vacuum): 62 s (12 k-points) and 67 s (24 k-points) on 16 vCPUs (AMD EPYC).", "r²SCAN+rVV10 single point with band energies, 2 runs (20 atoms, bands at 1 k-point): 23 s (32 k-points) and 23 s (24 k-points) on 4 vCPUs (AMD EPYC).", "HSE06 single point with band energies (20 atoms, 32 k-points, bands at 1 k-point): 30 s on 32 vCPUs (AMD EPYC).", "HSE06 single point, 2 runs (20 atoms, cell with vacuum): 6.3 min (8 k-points) and 9.2 min (10 k-points) on 16 vCPUs (AMD EPYC).", "Together these used 14 vCPU-hours.", "These runs were for 8 cuts of its faces together."]}}